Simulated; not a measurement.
{"formula": "La3P2", "space_group": "P-3m1", "property": "magnetic moments under pressure", "method": {"name": "r²SCAN+rVV10, from cells of slightly less and more volume with the shape and atoms relaxed, at 0 K", "program": "dft", "known_error": "In our tests of r²SCAN on three strongly magnetic metals, the net moment's fall with pressure was within 12% of the measured one in two of them, but three times too small in YFe₂, and in 29 crystals whose d ln m/d ln V was 1 or more, another meta-GGA found no magnetic order in half, and typically differed by a factor of two in the rest."}, "notes": ["Its molecules, chains or layers are only weakly bound to one another, so the modulus, and any slope per GPa, is rough.", "The remaining notes are on the crystal's structure and ground state.", "r²SCAN+rVV10 can give a metal moments that are too large, or that the real one lacks, and can choose the wrong order."], "values": {"log_moment_slope_with_log_volume": -1.83, "hydrostatic_bulk_modulus_GPa": 44.5}, "structure": {"cell": {"a": 4.209, "c": 10.354}, "sites": [["La", "1a", 0, 0, 0], ["La", "2d", "1/3", "2/3", 0.3265], ["P", "2d", "1/3", "2/3", 0.8272]], "relaxed_in": "r²SCAN+rVV10", "starting_structure": "a calculated one from the Open Quantum Materials Database"}, "ground_state": {"method": "r²SCAN+rVV10", "program": "dft", "energy_above_hull_meV_per_atom": 47, "magnetic_order": "ferromagnetic"}, "notes_on_the_results": {"notes": ["With 2% less and more volume (steps of 0.02 in ln V), and the shape and atoms relaxed, in the same magnetic order, the pressure changes by +0.92 and −0.86 GPa, which is a bulk modulus of 44.5 GPa. Each 1% of volume changes a by 0.29% and c by 0.41%.", "The integral of the spin density's size, which is 0.24 μB per atom, changes by +3.42% when squeezed and by −3.89% when stretched, so d ln m/d ln V is −1.83. The net moment changes by +0.033 and −0.036 μB per formula unit."]}, "run_times": {"this_property": ["r²SCAN+rVV10 relaxation in a fixed cell, 5 runs (5 atoms, 576 k-points, spin-polarised): from 15 s (1 step) to 51 s (4 steps) on 16 vCPUs, summing to 2.4 min."]}}